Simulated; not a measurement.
{"formula": "V2O3", "space_group": "P2_1/c", "property": "magnetic ground state among collinear orders", "method": {"name": "r²SCAN+U (U = 1 eV on V)", "program": "dft", "known_error": "On oxides and halides with a U in our tests, it told rightly whether a magnet has a net moment or is an antiferromagnet in 158 of 184, missed measured ordered moments by 0.3 μB on average, and gave an order to 10 of 11 that really have none. Its competing phases and elements may have used any of our builds. Put on one zero, their energies agreed within 0.13 meV per atom in nine of ten, but about one magnetic run in fifty ended in another state."}, "notes": ["The moments are spins alone, and a site's is that within a sphere whose radius is about 0.4 of its atom's shortest bond.", "A label such as V1 counts that element's sites, in the structure's order.", "In our tests on oxides, the gap in r²SCAN with a U missed measured ones by 0.5 eV on average, and was about as often too wide as too narrow."], "caution": "Some of these results are doubtful; see the notes after them.", "structure": {"cell": {"a": 3.69, "b": 11.855, "c": 5.369, "beta": 108.01}, "sites": [["V", "4e", 0.1135, 0.1598, 0.1727], ["V", "4e", 0.3397, 0.0507, 0.7122], ["O", "4e", 0.1751, 0.5051, 0.818], ["O", "4e", 0.1814, 0.1932, 0.5425], ["O", "4e", 0.4283, 0.6093, 0.4139]], "relaxed_in": "r²SCAN+U (U = 1 eV on V)", "starting_structure": "a calculated one from the Materials Project"}, "values": {"magnetic_order": "antiferromagnetic", "kind_of_order_is_decided_in_this_method": false, "net_moment_μB_per_formula_unit": 0.0, "site_moments_μB": {"V1": [1.54, -1.54], "V2": [1.46, -1.46], "O2": [0.04, -0.04]}, "list_of_orders": [{"order": "parallel spins", "energy_meV_per_magnetic_atom": 0}, {"order": "the ground state's order (spins opposed in none of the V1–V2 pairs at 3.04 Å, all of the V2–V2 pairs at 3.09 Å, all at 3.11 Å, none of the V1–V2 pairs at 3.13 Å, all at 3.15 Å, none at 3.52 Å, none of the V1–V1 pairs at 3.67 Å and none of the V2–V2 pairs at 3.67 Å)", "energy_meV_per_magnetic_atom": 1.3}, {"order": "spins opposed in 1/4 of the V1–V2 pairs at 3.04 Å, half of the V2–V2 pairs at 3.09 Å, half at 3.11 Å, 1/4 of the V1–V2 pairs at 3.13 Å, 3/4 at 3.15 Å, 1/4 at 3.52 Å, none of the V1–V1 pairs at 3.67 Å and none of the V2–V2 pairs at 3.67 Å", "energy_meV_per_magnetic_atom": 6.4}, {"order": "spins opposed in none of the V1–V2 pairs at 3.04 Å, all of the V2–V2 pairs at 3.09 Å, none at 3.11 Å, none of the V1–V2 pairs at 3.13 Å, none at 3.15 Å, none at 3.52 Å, all of the V1–V1 pairs at 3.67 Å and all of the V2–V2 pairs at 3.67 Å", "energy_meV_per_magnetic_atom": 16.3}]}, "ground_state": {"method": "r²SCAN+U", "program": "dft", "energy_above_hull_meV_per_atom": 99}, "notes_on_the_results": {"notes": ["The lowest orders lie so close that the rougher and the final runs rank them differently, so the kind of order isn't decided.", "By their coarse meshes of k-points, the list's energies can be several meV off.", "The crystal lies 99 meV per atom above another structure of this formula, a measured one (COD 1532125) in space group C2/c.", "Spins are parallel out to 3.04 Å, and opposed in all of the V2–V2 pairs at 3.06 Å and in all at 3.11 Å. The pairs that O bridges at over 140° are V–O–V at 3.69 Å (146°), all parallel.", "This is the lowest state found from 54 collinear starts. The list's distances and energies, per V, are from rougher runs with fewer k-points, on the structure relaxed from parallel spins. With the two compared states relaxed and with the full k-points, this state lies 0.6 meV per V below parallel spins. The list leaves out further states, from +7.3 up.", "The electrons with a U may settle in several states, and this is the lowest that a search found in this cell."]}}